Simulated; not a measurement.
{"formula": "Ag2SnTeS2", "space_group": "Imm2", "property": "lattice thermal conductivity", "of": {"temperature_K": 300}, "method": {"name": "the phonons' Boltzmann equation by relaxation times, with three-phonon and isotope scattering, and wave-like tunnelling between branches, on forces from r²SCAN+rVV10", "program": "The DFT code and phono3py 4.13, with our own scripts for the force constants", "known_error": "In our tests near 300 K, some in PBEsol, crystals that were too anharmonic for this method or had imaginary modes came out at 0.3 to 4 times the measured value."}, "notes": ["Te and S are ordered here on sites with like surroundings, over which a real sample may mix them at random. The conductivity is the ordered model's. Scattering by disorder is left out, so the disordered alloy's may be several times lower, above all where it mixes unlike masses.", "Wavevectors q are in the reciprocal axes of the conventional cell.", "The values leave out spin–orbit coupling.", "The remaining notes are on the crystal's structure and ground state.", "r²SCAN+rVV10 puts Cu's and Ag's filled d levels too high, so such a compound's gap is typically 0.6 to 1.1 eV too narrow, and can close."], "caution": "Some of these results are doubtful; see the notes after them.", "values": {"conductivity_W_per_m_K": null}, "structure": {"cell": {"a": 4.295, "b": 12.346, "c": 6.053}, "sites": [["Ag", "4d", 0, 0.3155, 0], ["Sn", "2a", 0, 0, 0.0825], ["Te", "2b", 0, 0.5, 0.284], ["S", "4d", 0, 0.1661, 0.286]], "relaxed_in": "r²SCAN+rVV10", "starting_structure": "a calculated one, made by putting other elements into a structure from the Materials Project or the Crystallography Open Database and relaxing it with the learned potential PET-OMat"}, "ground_state": {"method": "r²SCAN+rVV10", "program": "dft", "energy_above_hull_meV_per_atom": 67, "magnetic_order": "none"}, "notes_on_the_results": {"notes": ["The conductivity isn't settled, since the fitted force constants give imaginary phonons, among them one of 10i cm⁻¹ at q = (1/2, 0, 0) (in the Brillouin zone of Imm2), with 75% of its kinetic energy on Ag and 20% on Te, so the crystal may be unstable at 0 K in this method, though the error from the fit or the k-points can be as large in a soft mode.", "With the imaginary modes simply left out, phono3py gives 0.34 W/(m K) at 300 K, as a mean over directions, with principal values from 0.24 to 0.44. That is by relaxation times and tunnelling, and without four-phonon scattering. It may be far off, and counts as no value. In our test in DFT, five real crystals with modes of up to 110i cm⁻¹ came out at 0.3 to 1.9 times their measured conductivities.", "Its harmonic spectrum, by frozen waves, leaves it unsettled whether any mode is imaginary. The lowest came out at 3i cm⁻¹ at q = (1/2, 1/2, 0)."]}, "run_times": {"this_property": ["Drawing of randomly displaced supercells: 1 s on 4 vCPUs (AMD EPYC).", "r²SCAN+rVV10 single point, 248 runs: from 8 s (18 atoms, 32 k-points) to 49 s (30 atoms, 60 k-points) on 16 vCPUs (AMD EPYC), summing to 83 min.", "r²SCAN DFPT permittivity and Born charges with their ground state (6 atoms, 243 k-points, further k-points of its own for the field's response): 52 s on 16 vCPUs (AMD EPYC).", "phono3py, harmonic phonons, after a fit of force constants to given forces (6 atoms, 2,210 q-points): 39 s on 16 vCPUs (AMD EPYC).", "phono3py, phonon Boltzmann transport by relaxation times with three-phonon scattering, after a fit of force constants to given forces (6 atoms, 2,210 q-points): 3.5 min on 16 vCPUs (AMD EPYC).", "Together these used 24 vCPU-hours."]}}